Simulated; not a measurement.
{"formula": "C11H9FN2O3", "space_group": "P-1", "property": "effective masses", "method": {"name": "r²SCAN+rVV10 without spin–orbit coupling or phonons, as the bare bands' conductivity masses, averaged over each edge's carriers at 300 K", "program": "The DFT code and BoltzTraP2 26.3.1"}, "notes": ["A carrier's mass is the harmonic mean over directions.", "The distance to the next band is the least at one k-point, among the states within 0.1 eV of the edge.", "A density-of-states mass gives the effective density of states at 300 K, and can lie under the conductivity mass where a band isn't parabolic.", "Values are capped at 50 mₑ. A heavier mass is only rough, and the interpolation's noise can make it far too light.", "Coordinates of k are in the reciprocal axes of the conventional cell.", "The remaining notes are on the crystal's structure and ground state.", "In a crystal of molecules, the gap in r²SCAN+rVV10 was typically 35 to 45% narrower than by G₀W₀ in our tests."], "values": {"electron_mass_mₑ": 7.9, "electron_masses_by_direction_mₑ": {"at 3° from a": 4.4, "at 4° from the normal to the ac plane": 6.6, "normal to the ab plane": "over 50"}, "electron_density_of_states_mass_mₑ": 7.6, "effective_density_of_conduction_states_at_300_K_per_cm3": 5.2e+20, "conduction_bottom_at": "zone-boundary point k = (0, 0.5, 0)", "distance_to_the_next_conduction_band_eV": 0.03, "hole_mass_mₑ": 14, "hole_masses_by_direction_mₑ": {"along a": 5.2, "at 3° from the normal to the ac plane": "over 50", "normal to the ab plane": "over 50"}, "hole_density_of_states_mass_mₑ": 10, "effective_density_of_valence_states_at_300_K_per_cm3": 8.4e+20, "valence_top_at": "zone-boundary point k = (0.5, 0.5, 0)", "distance_to_the_next_valence_band_eV": 0.2}, "structure": {"cell": {"a": 4.942, "b": 5.751, "c": 17.118, "alpha": 87.26, "beta": 91.31, "gamma": 82.72}, "sites": [["C", "2i", 0.0031, 0.1625, 0.1265], ["C", "2i", 0.0095, 0.3569, 0.6598], ["C", "2i", 0.037, 0.1894, 0.4086], ["C", "2i", 0.0969, 0.5766, 0.8809], ["C", "2i", 0.1667, 0.6415, 0.5677], ["C", "2i", 0.1836, 0.4179, 0.6028], ["C", "2i", 0.1943, 0.4703, 0.3172], ["C", "2i", 0.2166, 0.0942, 0.0686], ["C", "2i", 0.2167, 0.2428, 0.3512], ["C", "2i", 0.3071, 0.5066, 0.8237], ["C", "2i", 0.3877, 0.5292, 0.2587], ["H", "2i", 0.0337, 0.1808, 0.6865], ["H", "2i", 0.0553, 0.0131, 0.4351], ["H", "2i", 0.0712, 0.5278, 0.1259], ["H", "2i", 0.0988, 0.1119, 0.1843], ["H", "2i", 0.1631, 0.9436, 0.8796], ["H", "2i", 0.1848, 0.5263, 0.9395], ["H", "2i", 0.3101, 0.6801, 0.5234], ["H", "2i", 0.3737, 0.1103, 0.3324], ["H", "2i", 0.3987, 0.8356, 0.0161], ["O", "2i", 0.2391, 0.8724, 0.0517], ["O", "2i", 0.3619, 0.234, 0.0404], ["O", "2i", 0.3819, 0.2755, 0.8178], ["N", "2i", 0.4126, 0.7474, 0.2372], ["N", "2i", 0.44, 0.6355, 0.7779], ["F", "2i", 0.3804, 0.2513, 0.5801]], "relaxed_in": "r²SCAN+rVV10", "starting_structure": "a measured one from the Crystallography Open Database"}, "ground_state": {"method": "r²SCAN+rVV10", "program": "dft", "energy_above_hull_meV_per_atom": 295, "magnetic_order": "none"}, "notes_on_the_results": {"notes": ["The conduction band comes within 0.02 eV of its bottom at the zone-boundary point k = (0.5, 0.5, 0) too.", "Electrons, whose edge lies at the zone-boundary point k = (0, 0.5, 0): 4.44 mₑ at 3° from a, 6.59 at 4° from the normal to the ac plane and 410 normal to the ab plane, with a harmonic mean of 7.90. Their band comes within 0.02 eV of that edge at the zone-boundary point k = (0.5, 0.5, 0), where the gap counts as direct. Their density-of-states mass, with all bands and valleys, is 7.59 mₑ. At the edge's own wavevector, the next band lies 0.07 eV higher. Among the states within 0.1 eV of the edge, that vertical distance falls to about 0.03 eV.", "Holes, whose edge lies at the zone-boundary point k = (0.5, 0.5, 0): 5.25 mₑ along a, 55 at 3° from the normal to the ac plane and 11000 normal to the ab plane, with a harmonic mean of 14.4. Their density-of-states mass, with all bands and valleys, is 10.4 mₑ. At the edge's own wavevector, the next band lies 0.30 eV lower. Among the states within 0.1 eV of the edge, that vertical distance falls to about 0.20 eV.", "The remaining notes are on the crystal's structure and ground state.", "Its volume ends 9% smaller than in the measured structure from which it began. The calculation leaves out thermal and zero-point expansion."], "on_the_method": {"known_error": "We have no test on crystals of molecules or on bands as narrow as its electrons' and holes', whose masses depend strongly on the functional, and whose real carriers often hop as small polarons."}}, "run_times": {"this_property": ["r²SCAN+rVV10 single point with band energies, 4 runs (52 atoms, 24 k-points): from 15 s (bands at 71 k-points) to 39 s (bands at 320 k-points) on 16 vCPUs, summing to 1.9 min.", "BoltzTraP2, band interpolation and Boltzmann transport (52 atoms, 6 bands, 258 irreducible k-points): 3 s on 4 vCPUs (Intel Xeon).", "Together these used 30 vCPU-minutes."]}}